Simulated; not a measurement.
{"formula": "ScRhAu2", "space_group": "P4/mmm", "property": "relaxed structure and formation energy", "method": {"name": "r²SCAN", "program": "our DFT code", "known_error": "On alloys and other crystals with few anions or none in our tests, it missed measured formation enthalpies by 0.05 eV per atom and volumes by 1.5% on average. Its competing phases and elements may have used one too. Put on one zero, their energies agreed within 0.13 meV per atom in nine of ten, but about one magnetic run in fifty ended in another state."}, "notes": ["A learned potential took the relaxation's first steps, and DFT finished it. No distortion of lower symmetry was looked for, except any that an order of spins or orbitals brings, so the crystal may be unstable against one.", "The values with spin–orbit coupling rest on a further run, with no atom moved. All the others leave it out. In our tests on six compounds, our DFT code and VASP differed by 0.01 eV per atom on average in the coupling's effect on the formation energy.", "The hull is built from a list of measured and predicted phases of these elements, in the same method. Most of those were relaxed by a learned potential and then loosely by DFT, which in a few left the potential's cell as it was.", "In our tests the cohesive energies of 22 transition metals missed by 0.4 eV per atom on average, and a compound carries its elements' errors in proportion.", "The states at the Fermi level are averaged over about 0.1 eV.", "The formation energy is relative to hcp Sc (ferromagnetic in r²SCAN, unlike the real metal; the moments lower it by about 40 meV per atom), fcc Rh and fcc Au.", "Our list of phases has no other structure of this formula, so none was compared."], "values": {"formation_energy_eV_per_atom": -0.724, "energy_above_hull_meV_per_atom": 0, "cohesive_energy_eV_per_atom": 4.8, "band_gap_eV": 0.0, "states_at_fermi_level_per_eV_per_atom": 0.18, "unenhanced_sommerfeld_coefficient_mJ_per_K2_per_mol_of_atoms": 0.41, "density_g_per_cm3": 13.59, "volume_Å3_per_atom": 16.54, "magnetic_order": "none", "formation_energy_with_spin_orbit_eV_per_atom": -0.75, "band_gap_with_spin_orbit_eV": 0.0, "states_at_fermi_level_with_spin_orbit_per_eV_per_atom": 0.17, "dimensions_of_bonding": 3, "is_polar": false, "nearest_neighbours_Å": {"Au–Au": 2.8, "Sc–Rh": 2.8}, "neighbours": {"Sc": "4 Rh at 2.80 Å and 8 Au at 2.89 Å [cuboctahedron]", "Rh": "4 Sc at 2.80 Å and 8 Au at 2.89 Å [cuboctahedron]", "Au": "4 Au at 2.80 Å, 4 Sc at 2.89 Å and 4 Rh at 2.89 Å [cuboctahedron]"}, "shortest_distances_of_other_pairs_Å": {"Sc–Sc": 3.96, "Rh–Rh": 3.96}, "lowest_mixture_of_other_formulas": [{"formula": "Sc2Rh3Au3", "space_group": "Pmmm", "share_of_atoms": 0.667, "formation_energy_eV_per_atom": -0.706, "structure_is_from": "Alexandria"}, {"formula": "ScAu4", "space_group": "I4/m", "share_of_atoms": 0.208, "formation_energy_eV_per_atom": -0.582, "structure_is_from": "the Materials Project"}, {"formula": "ScAu2", "space_group": "I4/mmm", "share_of_atoms": 0.125, "formation_energy_eV_per_atom": -0.874, "structure_is_from": "the Materials Project"}], "energy_above_that_mixture_meV_per_atom": -24}, "structure": {"cell": {"a": 3.958, "c": 4.225}, "sites": [["Sc", "1a", 0, 0, 0], ["Rh", "1c", 0.5, 0.5, 0], ["Au", "2e", 0, 0.5, 0.5]], "relaxed_in": "r²SCAN", "before_relaxation": {"source": "a calculated one from the Open Quantum Materials Database", "space_group": "P4/mmm", "cell": {"a": 3.973, "c": 4.262}, "sites": [["Sc", "1a", 0, 0, 0], ["Rh", "1c", 0.5, 0.5, 0], ["Au", "2e", 0, 0.5, 0.5]]}}, "notes_on_the_results": {"notes": ["The relaxed crystal is itself among the listed phases, one from OQMD.", "No lower state came from starting with parallel spins.", "Its electrons could fill whole bands, but these overlap the next by at least 1.40 eV."]}, "run_times": {"relaxation_and_ground_state": ["The learned potential PET-MAD, first guess at the structure, which DFT may not use (4 atoms): 14 s on 4 vCPUs (AMD EPYC).", "Our DFT code, r²SCAN single point, 4 runs (4 atoms): from 7 s (490 k-points, light settings) to 9 s (490 k-points, spin-polarised, light settings) on 4 vCPUs (AMD EPYC), summing to 33 s.", "Our DFT code, r²SCAN relaxation (4 atoms, 588 k-points, 6 steps): 14 s on 4 vCPUs (AMD EPYC).", "Our DFT code, r²SCAN relaxation (4 atoms, 3,136 k-points, 6 steps): 14 s on 16 vCPUs (AMD EPYC).", "Our DFT code, r²SCAN single point with band energies (4 atoms, 640 k-points, bands at 292 k-points): 11 s on 4 vCPUs (AMD EPYC).", "Our DFT code, r²SCAN single point with density of states (4 atoms, 2,048 k-points): 17 s on 4 vCPUs (AMD EPYC).", "Our DFT code, r²SCAN+SOC single point with density of states (4 atoms, 2,048 k-points): 13 s on 16 vCPUs (AMD EPYC).", "Together these used 13 vCPU-minutes."]}}